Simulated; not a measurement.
{"material": "amorphous SiO₂/largely crystalline HfO₂ with an oxide layer of 75% Mg and 25% Ba", "family": "dipole layers between amorphous silica and largely crystalline hafnia", "design": {"dopant": "Mg", "codopant": "Ba", "share": 25}, "added_cations_1e14_per_cm2": {"Ba": 1.81, "Mg": 5.44}, "method": "Learned potentials made this structure. NEP89 quenched the two films, and PET-MAD relaxed them, and then, with every mass set to 25 u, melted the middle of the stack at 5000 K, held it at 3200 K for 4.5 ps, cooled it to 1400 K in 9 ps and then to 100 K, and relaxed it. r²SCAN at 500 eV (PAW, Γ point, dipole correction) then relaxed it for up to 12 steps, towards 0.12 eV/Å. Atoms tagged 0 stayed where the potentials put them, and those tagged 2 moved as one body. The undoped stacks' and crystalline oxides' values were calculated beforehand in the DFT code, with the same PAW files. A threshold shift is the vacuum step of a blank, which is the same stack with a layer of HfO₂, less this stack's.", "check_against_measurements": "This method missed its check: for six elements, differences between mean shifts were 0.32 V off, where 0.25 was allowed and predicting no change gives 0.44. That supports a large change's direction, and not its size. The other quantities are unchecked. No measured shift was compared for Ba.", "limits": "There is no silicon channel, gate metal or fixed charge, and the layer was put at the interface by hand. The potentials have no explicit long-range electrostatics. PET-MAD's energies favour large dipoles more than r²SCAN's do, so it probably exaggerates differences between layers. The slab's free faces can set its gap. The melt's height is fixed by an assumed volume for each oxide, which the added thickness mostly repeats.", "note": "This is one small glass. Its step scatters from glass to glass by 0.6 to 1.2 V, depending on the layer, so only the mean of many is a prediction. A state's shares are as the DFT code divides it among the atoms, and another division would give other shares.", "zero_of_the_shifts": "The blank only adds HfO₂ to HfO₂, which should shift nothing, yet its vacuum step lies 0.26 ± 0.05 V from that of the stack with no layer, for an unknown cause. So the zero of these shifts is unsure by about that much, and those from the blank were mostly more negative than the measured ones.", "threshold_shift_of_all_cells_V": {"mean": -0.705, "standard_error": 0.079, "cells": 128, "mean_from_the_stack_with_no_layer": -0.441}, "r2SCAN": {"vacuum_step_hafnia_less_silica_eV": -1.374, "slab_gap_eV": 4.057, "highest_filled_state_shares": {"O": 0.95, "Si": 0.03, "Hf": 0.01, "Mg": 0.01, "Ba": 0.0}, "lowest_empty_state_shares": {"O": 0.39, "Si": 0.0, "Hf": 0.61, "Mg": 0.0, "Ba": 0.0}, "threshold_shift_V": -0.088, "largest_force_left_eV_per_angstrom": 0.106, "dopants": {"Ba": {"effective_coordination_number": 5.87, "oxygen_bond_angstrom": 2.721, "share_of_its_oxygens_on_Si": 0.5, "share_of_its_oxygens_on_Hf": 0.57}, "Mg": {"effective_coordination_number": 4.29, "oxygen_bond_angstrom": 2.005, "share_of_its_oxygens_on_Si": 0.55, "share_of_its_oxygens_on_Hf": 0.5}}, "Si_O_Si_bridges": 43, "oxygens_on_one_Si": 11, "O_O_bonds": 0}, "structure_from_the_learned_potentials": {"cell_angstrom": [10.5, 10.5, 29.0], "elements": "O Si O O O O O O O O O O O Si Si Si O O Si Si O O O O Si Si O Si Si O Si O Si O O O O Si O Si Si O O O Si O O O O O Si O O O O O O O Si O Si O Si O O Si Si Si Si O O O Hf O O Hf Hf O O O O O O O O O O O O Hf O O O Hf O Hf O O O O O O Hf O Hf O O Hf Hf Hf O O Hf O O O Hf Hf O O O O Hf O Hf Hf O Hf O Hf O Hf O O Hf Hf O O O Hf O O O Hf O Mg O O Mg Ba Mg Mg Ba O O Mg O Mg O O", "tags": "0110011100010000110011011111000110010011100000101001011000011110001100111112112222211121222111121121222111221121222211221121212211222112221112121111111111111111", "positions_angstrom": [[9.02, 7.674, 6.361], [8.598, 0.315, 15.657], [3.493, 7.645, 10.871], [6.569, 7.898, 8.97], [5.704, 0.952, 8.012], [1.986, 8.807, 12.665], [8.331, 8.049, 10.824], [2.445, 1.561, 10.262], [7.184, 9.766, 6.423], [5.627, 4.313, 5.795], [6.888, 3.154, 7.679], [1.386, 3.53, 11.76], [9.786, 10.264, 6.32], [10.114, 6.482, 6.699], [3.222, 9.884, 6.641], [6.782, 3.162, 6.051], [10.239, 8.221, 13.37], [2.089, 6.581, 13.792], [4.653, 4.762, 7.06], [9.652, 3.538, 6.335], [6.171, 6.458, 10.951], [1.804, 9.441, 9.972], [3.261, 10.345, 8.193], [5.681, 2.654, 10.099], [7.187, 7.48, 11.846], [2.084, 7.842, 10.033], [4.329, 9.962, 11.645], [0.863, 7.302, 12.624], [9.175, 4.836, 8.957], [6.327, 1.685, 5.56], [5.993, 0.391, 6.488], [6.813, 10.152, 10.169], [3.518, 8.641, 12.158], [0.166, 2.249, 6.194], [3.303, 5.57, 6.636], [0.113, 5.688, 12.731], [5.41, 5.811, 8.026], [2.508, 6.942, 7.053], [6.516, 8.9, 12.386], [5.442, 2.568, 11.731], [7.674, 8.887, 9.59], [2.224, 7.022, 8.645], [3.272, 8.268, 6.56], [9.987, 6.098, 8.291], [8.67, 9.215, 6.851], [1.891, 0.118, 6.019], [7.683, 1.567, 15.126], [4.352, 3.371, 7.897], [6.121, 1.119, 12.237], [10.084, 5.055, 5.888], [0.534, 0.724, 6.723], [9.859, 4.507, 10.367], [1.067, 7.062, 6.341], [1.725, 1.113, 12.86], [6.288, 3.603, 12.608], [8.748, 9.251, 8.473], [8.274, 3.358, 5.479], [9.363, 3.619, 7.918], [5.638, 2.512, 8.485], [3.87, 2.606, 12.103], [5.952, 10.163, 11.544], [4.274, 8.026, 13.482], [10.391, 4.232, 11.89], [4.597, 10.316, 5.92], [0.81, 0.624, 8.352], [6.348, 6.304, 9.226], [2.288, 2.164, 11.818], [3.559, 6.929, 14.488], [2.168, 0.381, 9.242], [7.698, 5.417, 9.221], [10.112, 0.26, 15.082], [0.959, 7.184, 10.983], [0.274, 7.588, 17.667], [7.576, 6.815, 16.211], [7.225, 8.776, 19.799], [2.021, 0.7, 23.088], [1.95, 10.054, 19.409], [0.22, 8.651, 19.832], [3.77, 7.099, 23.52], [3.77, 9.906, 23.46], [7.269, 9.908, 23.468], [7.272, 1.85, 23.519], [3.771, 4.657, 23.466], [7.371, 0.767, 19.642], [7.152, 5.995, 19.248], [4.984, 5.861, 17.469], [9.011, 4.703, 21.512], [3.775, 6.034, 19.617], [9.02, 7.425, 21.704], [9.02, 0.703, 23.09], [5.519, 9.951, 21.507], [3.748, 8.732, 19.802], [1.742, 6.28, 18.167], [5.429, 10.087, 19.306], [9.479, 6.039, 18.161], [2.021, 5.951, 23.093], [9.355, 3.358, 12.691], [7.27, 3.447, 19.883], [9.01, 9.952, 21.506], [8.993, 8.651, 17.867], [7.269, 4.659, 23.474], [5.52, 4.703, 21.511], [5.522, 0.702, 23.092], [5.694, 0.866, 17.689], [5.418, 4.863, 19.378], [1.935, 8.861, 17.766], [3.771, 1.847, 23.518], [0.272, 3.288, 21.992], [8.75, 5.148, 16.32], [2.176, 4.617, 19.319], [2.018, 4.699, 21.51], [8.64, 3.603, 17.69], [3.773, 8.537, 21.989], [2.022, 2.172, 21.701], [5.521, 7.424, 21.707], [2.018, 9.948, 21.505], [3.604, 7.398, 18.05], [8.902, 4.659, 19.46], [0.269, 9.907, 23.458], [0.272, 7.099, 23.518], [3.384, 7.482, 15.968], [0.307, 0.666, 19.092], [0.271, 8.536, 21.988], [4.34, 2.662, 15.848], [7.271, 3.293, 21.995], [9.09, 10.081, 19.323], [7.272, 7.101, 23.521], [3.772, 3.288, 21.992], [2.409, 3.447, 17.799], [7.257, 2.06, 18.162], [0.273, 1.848, 23.517], [9.02, 5.953, 23.096], [5.523, 2.175, 21.706], [0.253, 3.88, 19.802], [7.218, 7.588, 18.007], [5.522, 5.952, 23.096], [9.021, 2.176, 21.704], [0.27, 4.657, 23.463], [5.439, 8.588, 17.853], [5.222, 4.354, 16.035], [3.893, 3.477, 19.889], [2.021, 7.422, 21.703], [10.147, 4.18, 15.405], [7.27, 8.542, 21.992], [4.546, 5.606, 14.464], [8.669, 7.852, 14.654], [8.665, 0.722, 17.331], [5.75, 3.493, 17.867], [6.237, 5.347, 13.394], [5.358, 0.222, 15.115], [4.025, 2.278, 17.962], [7.894, 2.975, 13.799], [0.539, 2.175, 16.728], [7.767, 9.47, 15.351], [7.075, 4.383, 15.164], [0.642, 10.122, 13.483], [7.584, 6.728, 13.194], [0.653, 5.565, 14.632], [3.571, 0.678, 19.07], [10.226, 6.859, 15.843]]}, "structure_after_r2SCAN": {"cell_angstrom": [10.5, 10.5, 29.0], "elements": "O Si O O O O O O O O O O O Si Si Si O O Si Si O O O O Si Si O Si Si O Si O Si O O O O Si O Si Si O O O Si O O O O O Si O O O O O O O Si O Si O Si O O Si Si Si Si O O O Hf O O Hf Hf O O O O O O O O O O O O Hf O O O Hf O Hf O O O O O O Hf O Hf O O Hf Hf Hf O O Hf O O O Hf Hf O O O O Hf O Hf Hf O Hf O Hf O Hf O O Hf Hf O O O Hf O O O Hf O Mg O O Mg Ba Mg Mg Ba O O Mg O Mg O O", "tags": "0110011100010000110011011111000110010011100000101001011000011110001100111112112222211121222111121121222111221121222211221121212211222112221112121111111111111111", "positions_angstrom": [[9.02, 7.674, 6.361], [8.691, -0.08, 15.451], [3.573, 7.602, 10.741], [6.569, 7.898, 8.97], [5.704, 0.952, 8.012], [2.169, 8.593, 12.711], [8.376, 7.995, 10.786], [2.494, 1.561, 10.231], [7.184, 9.766, 6.423], [5.627, 4.313, 5.795], [6.888, 3.154, 7.679], [1.376, 3.408, 11.776], [9.786, 10.264, 6.32], [10.114, 6.482, 6.699], [3.222, 9.884, 6.641], [6.782, 3.162, 6.051], [10.379, 8.016, 13.308], [2.246, 6.242, 13.576], [4.653, 4.762, 7.06], [9.652, 3.538, 6.335], [6.18, 6.447, 10.933], [1.807, 9.436, 9.999], [3.261, 10.345, 8.193], [5.642, 2.578, 10.09], [7.248, 7.411, 11.815], [2.112, 7.834, 10.022], [4.425, 9.824, 11.723], [0.964, 7.053, 12.593], [9.175, 4.836, 8.957], [6.327, 1.685, 5.56], [5.993, 0.391, 6.488], [6.858, 10.125, 10.183], [3.656, 8.44, 12.117], [0.166, 2.249, 6.194], [3.303, 5.57, 6.636], [0.127, 5.502, 12.697], [5.41, 5.811, 8.026], [2.508, 6.942, 7.053], [6.642, 8.847, 12.408], [5.424, 2.472, 11.707], [7.695, 8.857, 9.586], [2.224, 7.022, 8.645], [3.272, 8.268, 6.56], [9.987, 6.098, 8.291], [8.67, 9.215, 6.851], [1.891, 0.118, 6.019], [7.719, 1.17, 15.026], [4.352, 3.371, 7.897], [6.164, 1.05, 12.245], [10.084, 5.055, 5.888], [0.534, 0.724, 6.723], [9.87, 4.439, 10.339], [1.067, 7.062, 6.341], [1.737, 0.947, 12.763], [6.334, 3.493, 12.496], [8.748, 9.251, 8.473], [8.274, 3.358, 5.479], [9.363, 3.619, 7.918], [5.638, 2.512, 8.485], [3.871, 2.511, 12.122], [6.028, 10.087, 11.563], [4.472, 7.651, 13.309], [10.365, 4.074, 11.846], [4.597, 10.316, 5.92], [0.81, 0.624, 8.352], [6.348, 6.304, 9.226], [2.306, 2.065, 11.807], [3.726, 6.537, 14.271], [2.168, 0.381, 9.242], [7.698, 5.417, 9.221], [10.183, -0.03, 14.85], [1.049, 7.072, 10.963], [0.427, 7.066, 17.475], [7.777, 6.334, 15.955], [7.373, 8.184, 19.525], [2.166, 0.07, 22.784], [2.093, 9.494, 19.132], [0.37, 8.045, 19.532], [3.915, 6.468, 23.215], [3.915, 9.275, 23.156], [7.414, 9.277, 23.164], [7.416, 1.219, 23.214], [3.915, 4.026, 23.161], [7.483, 0.186, 19.351], [7.299, 5.4, 18.974], [5.137, 5.333, 17.2], [9.155, 4.073, 21.208], [3.926, 5.456, 19.357], [9.164, 6.794, 21.4], [9.164, 0.072, 22.786], [5.664, 9.321, 21.202], [3.892, 8.156, 19.518], [1.905, 5.736, 17.898], [5.577, 9.527, 19.028], [9.635, 5.496, 17.92], [2.165, 5.32, 22.788], [9.306, 3.18, 12.593], [7.418, 2.842, 19.581], [9.154, 9.321, 21.202], [9.123, 8.12, 17.595], [7.413, 4.028, 23.169], [5.664, 4.072, 21.207], [5.666, 0.071, 22.787], [5.81, 0.337, 17.442], [5.559, 4.289, 19.09], [2.075, 8.327, 17.491], [3.915, 1.216, 23.214], [0.416, 2.657, 21.688], [8.945, 4.648, 16.049], [2.334, 4.058, 19.019], [2.163, 4.068, 21.205], [8.768, 3.077, 17.383], [3.917, 7.906, 21.685], [2.166, 1.542, 21.396], [5.665, 6.793, 21.402], [2.162, 9.317, 21.201], [3.755, 6.845, 17.799], [9.047, 4.077, 19.157], [0.413, 9.276, 23.153], [0.416, 6.468, 23.214], [3.547, 7.069, 15.75], [0.444, 0.092, 18.869], [0.416, 7.905, 21.684], [4.531, 2.094, 15.514], [7.415, 2.662, 21.691], [9.212, 9.532, 19.049], [7.417, 6.47, 23.216], [3.916, 2.657, 21.688], [2.647, 2.987, 17.441], [7.384, 1.52, 17.869], [0.417, 1.217, 23.213], [9.164, 5.322, 22.791], [5.668, 1.544, 21.402], [0.413, 3.287, 19.465], [7.359, 7.022, 17.758], [5.666, 5.321, 22.792], [9.165, 1.545, 21.4], [0.414, 4.027, 23.159], [5.6, 8.056, 17.579], [5.331, 3.812, 15.75], [4.037, 2.88, 19.584], [2.165, 6.791, 21.398], [10.427, 3.722, 15.237], [7.415, 7.911, 21.688], [4.669, 5.203, 14.266], [8.88, 7.474, 14.549], [8.835, 0.221, 17.123], [5.89, 2.959, 17.556], [6.469, 5.162, 13.355], [5.448, -0.416, 14.985], [4.184, 1.729, 17.674], [7.828, 2.524, 13.581], [0.676, 1.699, 16.55], [7.896, 9.061, 15.163], [7.214, 3.951, 14.978], [0.746, 9.88, 13.318], [7.715, 6.589, 13.087], [0.916, 5.122, 14.487], [3.697, 0.113, 18.778], [10.406, 6.396, 15.626]]}, "run_times": ["melt and quench of 2 cells with the learned potential PET-MAD, 64 runs (160 atoms): 1,922 to 4,741 s each on 4 vCPUs (AMD EPYC, Intel Xeon).", "r²SCAN relaxation, 128 runs (160 atoms): 96 to 1,049 s each on 16 vCPUs (AMD EPYC, Intel Xeon).", "HSE06 single point, 4 runs (160 atoms): 416 to 700 s each on 16 vCPUs (AMD EPYC, Intel Xeon)."]}